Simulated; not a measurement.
{"formula": "NbRhGa", "space_group": "P6_3/mmc", "property": "Bader charges", "method": {"name": "r²SCAN, with Bader's analysis of the density", "program": "our DFT code", "known_error": "In our tests on over 100 crystals, our DFT code's and VASP's mean charges of an element differed by 0.01 e in the median, and by about 0.3 e at most, in perchlorates, where our DFT code's match a calculation with all the electrons."}, "notes": ["A Bader charge is not an oxidation state: in a salt it's usually smaller, and in an alloy it also counts how the atoms share the space.", "Our own script averages the atoms' charges, and gives any maximum of the density on a bond between two like atoms of a non-metal or metalloid to those atoms.", "Electrons between the atoms, as in an electride, count as an atom's unless the density has a maximum there."], "values": {"mean_charges_e": {"Nb": 0.98, "Rh": -1.02, "Ga": 0.04}, "mean_basin_volumes_Å3": {"Nb": 13.9, "Rh": 18.0, "Ga": 13.3}}, "structure": {"cell": {"a": 4.457, "c": 5.254}, "sites": [["Nb", "2a", 0, 0, 0], ["Rh", "2c", "1/3", "2/3", 0.25], ["Ga", "2d", "1/3", "2/3", 0.75]], "relaxed_in": "r²SCAN", "starting_structure": "a calculated one from the Open Quantum Materials Database"}, "ground_state": {"method": "r²SCAN", "program": "our DFT code", "energy_above_hull_meV_per_atom": 0, "magnetic_order": "none"}, "run_times": {"this_property": ["Our DFT code, r²SCAN single point with Bader charges (6 atoms, 1,210 k-points): 13 s on 4 vCPUs (AMD EPYC)."]}}